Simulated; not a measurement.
{"formula": "La4PdZn3", "space_group": "P4/mmm", "property": "electric field gradients and quadrupole couplings", "method": {"name": "r²SCAN", "program": "our DFT code", "known_error": "In our tests on 74 crystals, 83 quadrupole couplings of various elements lay typically 10% from the measured ones, and within 25% four times in five, though small ones can be far off."}, "notes": ["The gradients are for atoms at rest. Vzz is the tensor's principal value of largest size. A coupling is the size of eQVzz/h, for the isotope's tabulated quadrupole moment Q (Stone, IAEA, INDC(NDS)-0833, 2021). A site's number counts its element's sites in the structure's order.", "The gradient at Pd is what is left of large parts that cancel. In our repeats of gradients over 0.3 × 10²¹ V/m² that passed our other checks, our DFT code's and VASP's sizes differed by over a quarter at 3 of 36 sites of Pd and 12 of 55 of Pt."], "caution": "Some of these results are doubtful; see the notes after them.", "values": {"sites": {"La1": {"Vzz_1e21_V_per_m2": 1.79, "asymmetry": 0.0, "Vzz_axis": "along c (towards a neighbouring La)", "isotope": "139La", "quadrupole_coupling_size_MHz": 8.92, "highest_NQR_line_MHz": 1.91}, "La2": {"Vzz_1e21_V_per_m2": 1.9, "asymmetry": 0.0, "Vzz_axis": "along c", "isotope": "139La", "quadrupole_coupling_size_MHz": 9.46, "highest_NQR_line_MHz": 2.03}, "Pd": {"Vzz_1e21_V_per_m2": -2.09, "asymmetry": 0.0, "isotope": "105Pd", "quadrupole_coupling_size_MHz": 33.4, "highest_NQR_line_MHz": 10.0}, "Zn1": {"Vzz_1e21_V_per_m2": 0.21, "asymmetry": 0.0, "isotope": "67Zn", "quadrupole_coupling_size_MHz": 0.618, "highest_NQR_line_MHz": 0.185}, "Zn2": {"Vzz_1e21_V_per_m2": 0.63, "asymmetry": 0.0, "isotope": "67Zn", "quadrupole_coupling_size_MHz": 1.87, "highest_NQR_line_MHz": 0.561}}}, "structure": {"cell": {"a": 3.751, "c": 14.796}, "sites": [["La", "2g", 0, 0, 0.119], ["La", "2g", 0, 0, 0.3739], ["Pd", "1c", 0.5, 0.5, 0], ["Zn", "1d", 0.5, 0.5, 0.5], ["Zn", "2h", 0.5, 0.5, 0.2492]], "relaxed_in": "r²SCAN", "starting_structure": "a calculated one from the Alexandria database"}, "ground_state": {"method": "r²SCAN", "program": "our DFT code", "energy_above_hull_meV_per_atom": 19, "magnetic_order": "none"}, "notes_on_the_results": {"notes": ["At Pd, Zn1 and Zn2, a coarser mesh of k-points may change the gradient by up to a quarter, or by 0.04 × 10²¹ V/m² where it is small."]}, "run_times": {"this_property": ["Our DFT code, r²SCAN single point with electric field gradients (8 atoms, 1,936 k-points): 16 s on 16 vCPUs (AMD EPYC).", "Our DFT code, r²SCAN single point with electric field gradients (8 atoms, 864 k-points): 28 s on 4 vCPUs (AMD EPYC).", "Together these used 6.1 vCPU-minutes."]}}